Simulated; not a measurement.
{"formula": "La2Pd2Zn3", "space_group": "C2/m", "property": "optical response and colour of a metal", "method": {"name": "r²SCAN", "program": "dft", "known_error": "In our tests on 21 metals, its reflectance near 633 nm missed the measured one by 4 percentage points in the median, but by 19 to 28 in copper, TiN and AuAl₂, and in an earlier test by 38 in VN."}, "notes": ["The spectrum is that of independent particles, without local fields or spin–orbit coupling. The free electrons' damping isn't calculated, but taken as 0.1 eV. The transitions between bands are smeared by 0.1 eV, and their lifetimes, which would smooth peaks and dips, are left out.", "A reflectance is a flat surface's at normal incidence, and the colour is that of its mirror reflection in daylight. They and ε are means over polarisations. The film is free-standing and has that mean ε, and the sunlight is AM1.5G. The sphere is far smaller than the wavelength, and a value for a range is a mean over photon energy.", "r²SCAN misplaces the f levels of La, so the transitions from or to them are unreliable.", "The lowest plasmon is taken as the first energy at which ε₁ rises through zero with an ε₂ under 2, or under 5 if that zero is sharp. The strongest peak of energy loss can lie far higher. Over 8 eV ε₁ often grazes zero, so the plasmon can be many eV wide, and another zero could have counted. Its energy hasn't been tested against measurement."], "structure": {"cell": {"a": 10.3, "b": 4.208, "c": 7.407, "beta": 114.68}, "sites": [["La", "4i", 0.3597, 0, 0.2408], ["Pd", "4i", 0.3678, 0, 0.795], ["Zn", "2a", 0, 0, 0], ["Zn", "4i", 0.1402, 0, 0.4353]], "relaxed_in": "r²SCAN", "starting_structure": "a calculated one from the Alexandria database"}, "values": {"unscreened_plasma_energy_of_free_electrons_eV": 3.55, "least_unscreened_plasma_energy_over_polarisations_eV": 2.66, "polarisation_of_plasmon_and_onset": "in the direction in which the crystal conducts best", "lowest_plasmon_eV": 11.97, "interband_onset_eV": null, "reflectance_percent": {"450 nm": 51, "550 nm": 60, "633 nm": 59, "650 nm": 60}, "permittivity_at_633_nm": {"ε1": -4.5, "ε2": 18}, "interband_ε2": {"0.5 eV": 62, "0.75 eV": 49, "1 eV": 38, "1.25 eV": 32, "1.5 eV": 26, "2 eV": 18, "3 eV": 8.9, "5 eV": 6.3}, "plasmonic_quality_−ε1/ε2_at_633_nm": 0.24, "colour_CIELAB": {"L*": 82, "a*": -4, "b*": 7, "C*": 8}, "sunlight_absorbed_by_an_opaque_piece_percent": 39, "daylight_through_a_10_nm_film_percent": 25, "width_of_hyperbolic_range_eV": 0.0, "absorption_of_a_small_sphere_in_water_um2_per_um3": {"400 to 700 nm": 21, "700 to 1350 nm": 4.8}, "mean_interband_ε2_from_800_to_2500_nm": 40}, "ground_state": {"method": "r²SCAN", "program": "dft", "energy_above_hull_meV_per_atom": 31, "magnetic_order": "none"}, "notes_on_the_results": {"notes": ["The free electrons' plasma energy is 3.55 eV (4.2 along b, 3.6 at 32° from a and 2.7 at 56° from c). The plasmon is given for light polarised in the direction in which the crystal conducts best. With the transitions between bands, the lowest plasmon lies at 11.97 eV, where that polarisation's ε₁ rises through zero and ε₂, with the free electrons' part, is 0.96.", "For light polarised in the direction in which the crystal conducts best, the ε₂ of the transitions between bands is already over 1 at 0.3 eV, the lowest energy that is looked at, so no onset is given. A clear window, in which it stays under 1 just above the plasmon, is looked for only where the plasmon lies under 5 eV.", "At 633 nm, by axis, ε is −13 + 15i along b, −3.6 + 18i perpendicular to the ab plane and 3.0 + 22i along a. Depending on the polarisation, the reflectance runs from 53 to 70%, a contrast of 17 points.", "The absorption of a small sphere of it in water has no strong, clear peak between 0.5 and 5 eV, but rises to 74 μm² per μm³ by 5 eV. The sphere's plasmon needs ε₁ near −3.5 and a small ε₂.", "From 0.41 eV to 2.12 eV, ε₁ is negative for one polarisation and positive for another, and that is the widest of several such stretches. But to count as hyperbolic it has to be larger in size than ε₂ in both, and no such range is 0.05 eV wide. Within that stretch it comes nearest at 1.20 eV, where ε is −18 + 43i along b and 7.4 + 31i nearly perpendicular to the bc plane."]}, "run_times": {"this_property": ["r²SCAN single point with independent-particle optics (7 atoms, 400 k-points, 200-point k-mesh for the optics, 125 bands, k·p interpolation between the k-points): 2.0 min on 4 vCPUs (AMD EPYC)."]}}